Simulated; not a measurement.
{"formula": "KTeF5", "space_group": "Pbcm", "property": "lattice thermal conductivity", "of": {"temperature_K": 300}, "method": {"name": "the phonons' Boltzmann equation by relaxation times, with three-phonon and isotope scattering, and wave-like tunnelling between branches, on forces from r²SCAN", "program": "The DFT code and phono3py 4.13, with our own scripts for the force constants", "known_error": "In our tests near 300 K, some in PBEsol, crystals that were too anharmonic for this method or had imaginary modes came out at 0.3 to 4 times the measured value."}, "notes": ["An element's sites are numbered in the order in which the structure lists them.", "Wavevectors q are in the reciprocal axes of the conventional cell.", "The values leave out spin–orbit coupling.", "The remaining notes are on the crystal's structure and ground state.", "The gap of a halide in r²SCAN is typically 25 to 35% too narrow, by our tests."], "caution": "Some of these results are doubtful; see the notes after them.", "structure": {"cell": {"a": 4.665, "b": 9.184, "c": 11.32}, "sites": [["K", "4c", 0.0071, 0.25, 0], ["Te", "4d", 0.3809, 0.0609, 0.25], ["F", "4d", 0.0968, 0.2089, 0.25], ["F", "8e", 0.1161, 0.512, 0.6268], ["F", "8e", 0.4717, 0.693, 0.1259]], "relaxed_in": "r²SCAN", "starting_structure": "a measured one from the Crystallography Open Database"}, "values": {"conductivity_W_per_m_K": null}, "ground_state": {"method": "r²SCAN", "program": "dft", "energy_above_hull_meV_per_atom": 0, "magnetic_order": "none"}, "notes_on_the_results": {"notes": ["The conductivity isn't settled, since the fitted force constants give imaginary phonons, among them one of 9i cm⁻¹ at q = (1/2, 0, 0) (in the Brillouin zone of Pbcm), with 51% of its kinetic energy on Te and 47% on F (26% on F2 and 21% on F3), which may be the fit's error or a real instability.", "With the imaginary modes simply left out, phono3py gives 0.45 W/(m K) at 300 K, as a mean over directions, with principal values from 0.41 to 0.53. That is by relaxation times and tunnelling, and without four-phonon scattering. It may be far off, and counts as no value. In our test in DFT, five real crystals with modes of up to 110i cm⁻¹ came out at 0.3 to 1.9 times their measured conductivities.", "Its harmonic spectrum, by frozen waves, leaves it unsettled whether any mode is imaginary. The lowest came out at 4i cm⁻¹ at q = (1/2, 0, 0)."]}, "run_times": {"this_property": ["Drawing of randomly displaced supercells: 2 s on 4 vCPUs (AMD EPYC).", "r²SCAN single point, 54 runs: from 8 s (84 atoms, 2 k-points) to 35 s (140 atoms, 4 k-points) on 16 vCPUs (AMD EPYC), summing to 15 min.", "r²SCAN DFPT permittivity and Born charges with their ground state (28 atoms, 24 k-points, further k-points of its own for the field's response): 32 s on 16 vCPUs (AMD EPYC).", "phono3py, harmonic phonons, after a fit of force constants to given forces (28 atoms, 225 q-points): 2.9 min on 16 vCPUs (AMD EPYC).", "phono3py, phonon Boltzmann transport by relaxation times with three-phonon scattering, after a fit of force constants to given forces (28 atoms, 225 q-points): 3.9 min on 16 vCPUs (AMD EPYC).", "Together these used 5.9 vCPU-hours."]}}